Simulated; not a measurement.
{"material": "amorphous Tm₀.₇La₀.₃O₁.₂₉N₀.₁₄ on GaN", "family": "amorphous insulators on GaN and silicon carbide", "design": {"channel": "GaN", "host": "Tm", "guest": "La", "share": 0.3, "nitrogen": 0.1}, "what": "one periodic stack of amorphous Tm₀.₇La₀.₃O₁.₂₉N₀.₁₄ and GaN(0001), with two interfaces", "formula": "Ga120La13Tm30H18N127O63", "method": "Quenched from the melt with the learned potential PET-MAD, and partly relaxed in r²SCAN (our DFT code) with the channel's inner planes held. The barriers use this stack's line-up, HSE06 edges for the channel, and dielectric-dependent PBE0 edges for the vibrating glass. The channel is two mirrored halves, whose backs are capped with hydrogen and face each other across a gap.", "check_against_measurements": {"summary": "Barriers for holes were compared with 18 photoemission values from three groups, mostly of simple oxides on GaN. A change of insulator within one group's values was 0.63 eV off, against 1.03 eV for predicting no change, but among the metal oxides alone it was hardly better than predicting no change. Barriers for electrons failed the same check (1.6 eV off, no better than no change), and oxynitrides, the interface's own dipole and the other properties are unchecked.", "properties": {"barrier for holes": {"bar": "missed, with an error in a change of 0.63 eV, where 0.5 was allowed and predicting no change gives 1.03", "least_change_taken_as_resolved": "0.65 eV"}}, "failed": {"barrier for electrons": "an error in a change of 1.63 eV, against a bar of 0.50 and 1.60 for predicting no change"}}, "known_limit": "Against 12 measured cases on GaN and SiC, ten of this method's conduction edges were within about 0.8 eV, as often high as low. MgO's was about 3 eV too low, and that of an oxide of Al and Ti 1.5 eV too high. So a change in the barrier for electrons between insulators was no better than predicting none. Where our DFT code holds a lanthanide's 4f shell in the core, it uses pslibrary's PAW files with an added f projector. That projector was set by agreement with VASP, so a repeat in VASP isn't wholly independent.", "caveats": ["The learned potential treated Tm as Lu. DFT has Tm with its 4f shell in the core, so the edges leave out any 4f levels.", "By our own rule, a cell is partly crystallised if its cations' strongest Bragg peak is over half a perfect crystal's. Glassy ones have 0.15 to 0.4 of it, and some lie between.", "The hybrid's gaps of these glasses can miss those of real films by about 2 eV either way. Silica's is 9.9 eV against a measured 8.9 (Afanas'ev and Stesmans, 2000), and MgO's barriers on GaN are 2.3 eV for holes and 0.1 for electrons, against a measured 1.2 and 2.8 (Supardan and colleagues, 2019)."], "quench_ps": 13.8, "partly_crystallised": false, "strongest_bragg_peak_of_the_cations": 0.305, "barriers_ev": {"electrons": 1.679, "holes": -0.648}, "r2scan_gap_at_one_k_point_ev": 0.475, "largest_force_left_ev_angstrom": 0.213, "structure_from_learned_potential": {"lattice_angstrom": [[9.567, 5.524, 0.0], [-9.567, 5.524, 0.0], [0.0, 0.0, 48.232]], "sites_fractional": [["Ga", 0.0044, 0.5001, 0.5846], ["Ga", 0.1655, 0.8272, 0.5868], ["Ga", 0.9997, 0.9979, 0.5746], ["Ga", 0.1632, 0.3311, 0.5834], ["Ga", 0.3422, 0.6655, 0.5831], ["Ga", 0.3343, 0.1647, 0.5814], ["Ga", 0.4981, 0.4982, 0.5815], ["Ga", 0.6673, 0.8366, 0.5822], ["Ga", 0.4946, 0.9956, 0.582], ["Ga", 0.6669, 0.3324, 0.5745], ["Ga", 0.8215, 0.6649, 0.5815], ["Ga", 0.8318, 0.1672, 0.5839], ["N", 0.1699, 0.6644, 0.5703], ["N", 0.3273, 0.9949, 0.569], ["N", 0.1671, 0.1669, 0.5685], ["N", 0.329, 0.4937, 0.5685], ["N", 0.5012, 0.8344, 0.5681], ["N", 0.5001, 0.3323, 0.5675], ["N", 0.6598, 0.6676, 0.5673], ["N", 0.8346, 0.0036, 0.5684], ["N", 0.6652, 0.1637, 0.5685], ["N", 0.8367, 0.5015, 0.5697], ["N", 0.9977, 0.8282, 0.5695], ["N", 0.9975, 0.3321, 0.5697], ["Ga", 0.1678, 0.6667, 0.5293], ["Ga", 0.3319, 0.9982, 0.5286], ["Ga", 0.1684, 0.169, 0.5272], ["Ga", 0.3324, 0.4998, 0.5282], ["Ga", 0.4995, 0.8327, 0.528], ["Ga", 0.4986, 0.3336, 0.5268], ["Ga", 0.6653, 0.667, 0.5275], ["Ga", 0.8316, 0.0003, 0.5273], ["Ga", 0.6663, 0.1641, 0.5273], ["Ga", 0.8364, 0.5019, 0.5276], ["Ga", 0.001, 0.8311, 0.5278], ["Ga", 1.0, 0.3336, 0.5288], ["N", 0.0, 0.5, 0.5146], ["N", 0.1667, 0.8333, 0.5146], ["N", 0.0, 0.0, 0.5146], ["N", 0.1667, 0.3333, 0.5146], ["N", 0.3333, 0.6667, 0.5146], ["N", 0.3333, 0.1667, 0.5146], ["N", 0.5, 0.5, 0.5146], ["N", 0.6667, 0.8333, 0.5146], ["N", 0.5, 0.0, 0.5146], ["N", 0.6667, 0.3333, 0.5146], ["N", 0.8333, 0.6667, 0.5146], ["N", 0.8333, 0.1667, 0.5146], ["Ga", 0.0, 0.5, 0.474], ["Ga", 0.1667, 0.8333, 0.474], ["Ga", 0.0, 0.0, 0.474], ["Ga", 0.1667, 0.3333, 0.474], ["Ga", 0.3333, 0.6667, 0.474], ["Ga", 0.3333, 0.1667, 0.474], ["Ga", 0.5, 0.5, 0.474], ["Ga", 0.6667, 0.8333, 0.474], ["Ga", 0.5, 0.0, 0.474], ["Ga", 0.6667, 0.3333, 0.474], ["Ga", 0.8333, 0.6667, 0.474], ["Ga", 0.8333, 0.1667, 0.474], ["N", 0.1667, 0.6667, 0.4608], ["N", 0.3333, 1.0, 0.4608], ["N", 0.1667, 0.1667, 0.4608], ["N", 0.3333, 0.5, 0.4608], ["N", 0.5, 0.8333, 0.4608], ["N", 0.5, 0.3333, 0.4608], ["N", 0.6667, 0.6667, 0.4608], ["N", 0.8333, 1.0, 0.4608], ["N", 0.6667, 0.1667, 0.4608], ["N", 0.8333, 0.5, 0.4608], ["N", 0.0, 0.8333, 0.4608], ["N", 1.0, 0.3333, 0.4608], ["Ga", 0.1667, 0.6667, 0.4202], ["Ga", 0.3333, 1.0, 0.4202], ["Ga", 0.1667, 0.1667, 0.4202], ["Ga", 0.3333, 0.5, 0.4202], ["Ga", 0.5, 0.8333, 0.4202], ["Ga", 0.5, 0.3333, 0.4202], ["Ga", 0.6667, 0.6667, 0.4202], ["Ga", 0.8333, 1.0, 0.4202], ["Ga", 0.6667, 0.1667, 0.4202], ["Ga", 0.8333, 0.5, 0.4202], ["Ga", 0.0, 0.8333, 0.4202], ["Ga", 1.0, 0.3333, 0.4202], ["N", 0.0, 0.5, 0.4069], ["N", 0.1667, 0.8333, 0.4069], ["N", 0.0, 0.0, 0.4069], ["N", 0.1667, 0.3333, 0.4069], ["N", 0.3333, 0.6667, 0.4069], ["N", 0.3333, 0.1667, 0.4069], ["N", 0.5, 0.5, 0.4069], ["N", 0.6667, 0.8333, 0.4069], ["N", 0.5, 0.0, 0.4069], ["N", 0.6667, 0.3333, 0.4069], ["N", 0.8333, 0.6667, 0.4069], ["N", 0.8333, 0.1667, 0.4069], ["Ga", 0.0, 0.5, 0.3663], ["Ga", 0.1667, 0.8333, 0.3663], ["Ga", 0.0, 0.0, 0.3663], ["Ga", 0.1667, 0.3333, 0.3663], ["Ga", 0.3333, 0.6667, 0.3663], ["Ga", 0.3333, 0.1667, 0.3663], ["Ga", 0.5, 0.5, 0.3663], ["Ga", 0.6667, 0.8333, 0.3663], ["Ga", 0.5, 0.0, 0.3663], ["Ga", 0.6667, 0.3333, 0.3663], ["Ga", 0.8333, 0.6667, 0.3663], ["Ga", 0.8333, 0.1667, 0.3663], ["N", 0.1667, 0.6667, 0.3531], ["N", 0.3333, 1.0, 0.3531], ["N", 0.1667, 0.1667, 0.3531], ["N", 0.3333, 0.5, 0.3531], ["N", 0.5, 0.8333, 0.3531], ["N", 0.5, 0.3333, 0.3531], ["N", 0.6667, 0.6667, 0.3531], ["N", 0.8333, 1.0, 0.3531], ["N", 0.6667, 0.1667, 0.3531], ["N", 0.8333, 0.5, 0.3531], ["N", 0.0, 0.8333, 0.3531], ["N", 1.0, 0.3333, 0.3531], ["H", 0.3333, 1.0, 0.3319], ["H", 0.1667, 0.1667, 0.3319], ["H", 0.3333, 0.5, 0.3319], ["H", 0.5, 0.8333, 0.3319], ["H", 0.6667, 0.6667, 0.3319], ["H", 0.6667, 0.1667, 0.3319], ["H", 0.8333, 0.5, 0.3319], ["H", 0.0, 0.8333, 0.3319], ["H", 1.0, 0.3333, 0.3319], ["Ga", 0.002, 0.5031, 0.9998], ["Ga", 0.1674, 0.835, 0.9977], ["Ga", 0.9935, 0.9968, 0.9992], ["Ga", 0.1652, 0.3318, 0.0125], ["Ga", 0.3269, 0.6637, 0.9972], ["Ga", 0.3357, 0.17, 0.9994], ["Ga", 0.4966, 0.5009, 0.9979], ["Ga", 0.6635, 0.8371, 0.9981], ["Ga", 0.4987, 0.9992, 0.0072], ["Ga", 0.6625, 0.3329, 0.9976], ["Ga", 0.8313, 0.667, 0.0068], ["Ga", 0.8374, 0.1695, 0.9992], ["N", 0.1665, 0.6702, 0.013], ["N", 0.3321, 0.0018, 0.0135], ["N", 0.1642, 0.1616, 0.0137], ["N", 0.3319, 0.5028, 0.0145], ["N", 0.4936, 0.8285, 0.013], ["N", 0.5007, 0.3359, 0.0132], ["N", 0.6648, 0.6704, 0.0127], ["N", 0.83, 0.0005, 0.0134], ["N", 0.6678, 0.1686, 0.0124], ["N", 0.8304, 0.4976, 0.0127], ["N", 0.0008, 0.8338, 0.0133], ["N", 0.9979, 0.3353, 0.0151], ["Ga", 0.1675, 0.6676, 0.0531], ["Ga", 0.3315, 0.9998, 0.0544], ["Ga", 0.1665, 0.1624, 0.055], ["Ga", 0.3372, 0.5044, 0.055], ["Ga", 0.4992, 0.8308, 0.0541], ["Ga", 0.5006, 0.3341, 0.0533], ["Ga", 0.6649, 0.6673, 0.054], ["Ga", 0.8327, 0.9998, 0.0534], ["Ga", 0.6685, 0.1688, 0.054], ["Ga", 0.8328, 0.4981, 0.0541], ["Ga", 0.0019, 0.8346, 0.0542], ["Ga", 0.9965, 0.3336, 0.0555], ["N", 0.0, 0.5, 0.0671], ["N", 0.1667, 0.8333, 0.0671], ["N", 0.0, 0.0, 0.0671], ["N", 0.1667, 0.3333, 0.0671], ["N", 0.3333, 0.6667, 0.0671], ["N", 0.3333, 0.1667, 0.0671], ["N", 0.5, 0.5, 0.0671], ["N", 0.6667, 0.8333, 0.0671], ["N", 0.5, 0.0, 0.0671], ["N", 0.6667, 0.3333, 0.0671], ["N", 0.8333, 0.6667, 0.0671], ["N", 0.8333, 0.1667, 0.0671], ["Ga", 0.0, 0.5, 0.1077], ["Ga", 0.1667, 0.8333, 0.1077], ["Ga", 0.0, 0.0, 0.1077], ["Ga", 0.1667, 0.3333, 0.1077], ["Ga", 0.3333, 0.6667, 0.1077], ["Ga", 0.3333, 0.1667, 0.1077], ["Ga", 0.5, 0.5, 0.1077], ["Ga", 0.6667, 0.8333, 0.1077], ["Ga", 0.5, 0.0, 0.1077], ["Ga", 0.6667, 0.3333, 0.1077], ["Ga", 0.8333, 0.6667, 0.1077], ["Ga", 0.8333, 0.1667, 0.1077], ["N", 0.1667, 0.6667, 0.121], ["N", 0.3333, 1.0, 0.121], ["N", 0.1667, 0.1667, 0.121], ["N", 0.3333, 0.5, 0.121], ["N", 0.5, 0.8333, 0.121], ["N", 0.5, 0.3333, 0.121], ["N", 0.6667, 0.6667, 0.121], ["N", 0.8333, 1.0, 0.121], ["N", 0.6667, 0.1667, 0.121], ["N", 0.8333, 0.5, 0.121], ["N", 0.0, 0.8333, 0.121], ["N", 1.0, 0.3333, 0.121], ["Ga", 0.1667, 0.6667, 0.1615], ["Ga", 0.3333, 1.0, 0.1615], ["Ga", 0.1667, 0.1667, 0.1615], ["Ga", 0.3333, 0.5, 0.1615], ["Ga", 0.5, 0.8333, 0.1615], ["Ga", 0.5, 0.3333, 0.1615], ["Ga", 0.6667, 0.6667, 0.1615], ["Ga", 0.8333, 1.0, 0.1615], ["Ga", 0.6667, 0.1667, 0.1615], ["Ga", 0.8333, 0.5, 0.1615], ["Ga", 0.0, 0.8333, 0.1615], ["Ga", 1.0, 0.3333, 0.1615], ["N", 0.0, 0.5, 0.1748], ["N", 0.1667, 0.8333, 0.1748], ["N", 0.0, 0.0, 0.1748], ["N", 0.1667, 0.3333, 0.1748], ["N", 0.3333, 0.6667, 0.1748], ["N", 0.3333, 0.1667, 0.1748], ["N", 0.5, 0.5, 0.1748], ["N", 0.6667, 0.8333, 0.1748], ["N", 0.5, 0.0, 0.1748], ["N", 0.6667, 0.3333, 0.1748], ["N", 0.8333, 0.6667, 0.1748], ["N", 0.8333, 0.1667, 0.1748], ["Ga", 0.0, 0.5, 0.2154], ["Ga", 0.1667, 0.8333, 0.2154], ["Ga", 0.0, 0.0, 0.2154], ["Ga", 0.1667, 0.3333, 0.2154], ["Ga", 0.3333, 0.6667, 0.2154], ["Ga", 0.3333, 0.1667, 0.2154], ["Ga", 0.5, 0.5, 0.2154], ["Ga", 0.6667, 0.8333, 0.2154], ["Ga", 0.5, 0.0, 0.2154], ["Ga", 0.6667, 0.3333, 0.2154], ["Ga", 0.8333, 0.6667, 0.2154], ["Ga", 0.8333, 0.1667, 0.2154], ["N", 0.1667, 0.6667, 0.2287], ["N", 0.3333, 1.0, 0.2287], ["N", 0.1667, 0.1667, 0.2287], ["N", 0.3333, 0.5, 0.2287], ["N", 0.5, 0.8333, 0.2287], ["N", 0.5, 0.3333, 0.2287], ["N", 0.6667, 0.6667, 0.2287], ["N", 0.8333, 1.0, 0.2287], ["N", 0.6667, 0.1667, 0.2287], ["N", 0.8333, 0.5, 0.2287], ["N", 0.0, 0.8333, 0.2287], ["N", 1.0, 0.3333, 0.2287], ["H", 0.3333, 1.0, 0.2498], ["H", 0.1667, 0.1667, 0.2498], ["H", 0.3333, 0.5, 0.2498], ["H", 0.5, 0.8333, 0.2498], ["H", 0.6667, 0.6667, 0.2498], ["H", 0.6667, 0.1667, 0.2498], ["H", 0.8333, 0.5, 0.2498], ["H", 0.0, 0.8333, 0.2498], ["H", 1.0, 0.3333, 0.2498], ["O", 0.3379, 0.1734, 0.9619], ["Tm", 0.349, 0.5236, 0.8299], ["Tm", 0.3279, 0.4991, 0.7059], ["O", 0.6475, 0.8616, 0.9613], ["Tm", 0.9433, 0.2616, 0.8087], ["O", 0.4959, 0.0016, 0.6198], ["La", 0.1574, 0.6887, 0.928], ["N", 0.5658, 0.82, 0.6767], ["O", 0.8564, 0.1666, 0.6846], ["O", 0.9211, 0.5901, 0.9144], ["O", 0.2023, 0.5969, 0.836], ["O", 0.7269, 0.7224, 0.7275], ["O", 0.3924, 0.7819, 0.9028], ["La", 0.3335, 0.015, 0.6486], ["Tm", 0.3548, 0.7783, 0.8584], ["O", 0.1374, 0.7261, 0.7834], ["O", 0.3414, 0.1801, 0.619], ["O", 0.9552, 0.0052, 0.7214], ["La", 0.7254, 0.9809, 0.8629], ["O", 0.5516, 0.0859, 0.6762], ["O", 0.3091, 0.4633, 0.8719], ["Tm", 0.3266, 0.3321, 0.6434], ["N", 0.9086, 0.1335, 0.7706], ["La", 0.8465, 0.3562, 0.9294], ["O", 0.7181, 0.1014, 0.9096], ["N", 0.8383, 0.4867, 0.6855], ["O", 0.0397, 0.955, 0.7969], ["O", 0.8726, 0.1976, 0.9624], ["Tm", 0.5869, 0.6727, 0.6427], ["Tm", 0.4876, 0.1196, 0.7482], ["O", 0.9206, 0.434, 0.8005], ["O", 0.333, 0.984, 0.7195], ["Tm", 0.4347, 0.8742, 0.7028], ["O", 0.3978, 0.5801, 0.7854], ["O", 0.7465, 0.8386, 0.9071], ["O", 0.7165, 0.5611, 0.7798], ["O", 0.3785, 0.6641, 0.6208], ["Tm", 0.0398, 0.6303, 0.822], ["O", 0.5194, 0.7495, 0.8447], ["La", 0.1645, 0.0518, 0.9289], ["O", 0.6244, 0.3228, 0.7284], ["N", 0.1566, 0.8082, 0.6256], ["La", 0.9227, 0.6593, 0.6479], ["O", 0.2996, 0.1236, 0.7627], ["O", 0.3069, 0.6389, 0.9595], ["O", 0.7262, 0.0927, 0.8198], ["O", 0.1913, 0.1479, 0.869], ["O", 0.6573, 0.3267, 0.9595], ["O", 0.2658, 0.1663, 0.6733], ["Tm", 0.789, 0.4182, 0.7651], ["O", 0.7628, 0.7111, 0.6726], ["Tm", 0.6489, 0.0045, 0.6457], ["Tm", 0.9073, 0.9399, 0.7643], ["Tm", 0.0546, 0.0758, 0.8338], ["O", 0.9811, 0.9869, 0.9621], ["Tm", 0.1142, 0.2945, 0.884], ["O", 0.7023, 0.8357, 0.7812], ["Tm", 0.6529, 0.5241, 0.7017], ["O", 0.0883, 0.434, 0.9133], ["O", 0.0235, 0.1507, 0.9174], ["O", 0.4875, 0.0083, 0.8616], ["O", 0.0102, 0.4939, 0.9628], ["O", 0.7734, 0.649, 0.6178], ["La", 0.1798, 0.38, 0.9487], ["O", 0.0116, 0.4954, 0.6242], ["O", 0.1658, 0.3012, 0.8129], ["O", 0.6467, 0.2236, 0.781], ["Tm", 0.0556, 0.559, 0.7036], ["La", 0.1977, 0.0808, 0.714], ["Tm", 0.2155, 0.6512, 0.6436], ["La", 0.521, 0.6794, 0.927], ["Tm", 0.2955, 0.0307, 0.864], ["O", 0.9582, 0.1887, 0.852], ["O", 0.3273, 0.6751, 0.73], ["Tm", 0.4335, 0.3712, 0.876], ["O", 0.2128, 0.7552, 0.6816], ["N", 0.4736, 0.5061, 0.9608], ["La", 0.8286, 0.6892, 0.8887], ["O", 0.5172, 0.4756, 0.8375], ["O", 0.6833, 0.8621, 0.6197], ["Tm", 0.9657, 0.2158, 0.7264], ["O", 0.8206, 0.1705, 0.6219], ["O", 0.8675, 0.6285, 0.8446], ["N", 0.1462, 0.465, 0.6787], ["O", 0.5957, 0.5154, 0.9035], ["Tm", 0.5924, 0.6325, 0.7607], ["O", 0.4874, 0.482, 0.6189], ["O", 0.6098, 0.0225, 0.7336], ["Tm", 0.7618, 0.8681, 0.6962], ["Tm", 0.2323, 0.9478, 0.7954], ["Tm", 0.3202, 0.7224, 0.7727], ["La", 0.2911, 0.3213, 0.7721], ["Tm", 0.5422, 0.1146, 0.818], ["O", 0.1473, 0.3114, 0.6222], ["Tm", 0.9902, 0.3137, 0.6478], ["O", 0.4515, 0.1988, 0.899], ["O", 0.2248, 0.9104, 0.9021], ["O", 0.8657, 0.8938, 0.8492], ["Tm", 0.6737, 0.0135, 0.776], ["Tm", 0.7268, 0.2609, 0.6977], ["O", 0.1808, 0.8549, 0.9606], ["La", 0.7158, 0.6766, 0.8223], ["O", 0.3552, 0.1263, 0.8236], ["O", 0.1846, 0.3019, 0.7295], ["N", 0.4382, 0.9435, 0.7875], ["O", 0.2977, 0.3218, 0.9178], ["La", 0.4863, 0.0212, 0.9142], ["O", 0.1977, 0.846, 0.8394], ["O", 0.4702, 0.4884, 0.6763], ["Tm", 0.8278, 0.0153, 0.9363], ["O", 0.9187, 0.3825, 0.733], ["O", 0.4665, 0.468, 0.7347], ["Tm", 0.4954, 0.3543, 0.9376]]}, "structure_after_r2scan": {"lattice_angstrom": [[9.567, 5.524, 0.0], [-9.567, 5.524, 0.0], [0.0, 0.0, 48.232]], "sites_fractional": [["Ga", 0.0074, 0.502, 0.5847], ["Ga", 0.1699, 0.8306, 0.5873], ["Ga", 0.0015, 0.9988, 0.5752], ["Ga", 0.166, 0.332, 0.5826], ["Ga", 0.3434, 0.666, 0.5827], ["Ga", 0.3372, 0.1651, 0.5817], ["Ga", 0.5002, 0.4994, 0.5812], ["Ga", 0.6691, 0.838, 0.5824], ["Ga", 0.4966, 0.9955, 0.5819], ["Ga", 0.6682, 0.3331, 0.5756], ["Ga", 0.8246, 0.6658, 0.5822], ["Ga", 0.8344, 0.1691, 0.5829], ["N", 0.172, 0.6662, 0.57], ["N", 0.3305, 0.9965, 0.5687], ["N", 0.1695, 0.1668, 0.5684], ["N", 0.3314, 0.4948, 0.568], ["N", 0.5032, 0.8346, 0.5678], ["N", 0.5022, 0.3333, 0.5674], ["N", 0.6631, 0.669, 0.5675], ["N", 0.8367, 0.0045, 0.5681], ["N", 0.6665, 0.165, 0.5682], ["N", 0.8382, 0.5017, 0.5697], ["N", 0.9997, 0.8296, 0.5695], ["N", 0.0005, 0.3344, 0.5691], ["Ga", 0.1681, 0.6671, 0.5295], ["Ga", 0.3322, 0.9983, 0.5288], ["Ga", 0.1686, 0.1687, 0.5276], ["Ga", 0.3327, 0.4999, 0.5282], ["Ga", 0.4998, 0.8328, 0.5281], ["Ga", 0.4991, 0.3336, 0.5272], ["Ga", 0.6658, 0.6673, 0.5279], ["Ga", 0.8319, 0.0003, 0.5275], ["Ga", 0.6662, 0.1645, 0.5276], ["Ga", 0.8364, 0.5019, 0.5281], ["Ga", 0.0011, 0.8312, 0.5283], ["Ga", 0.0004, 0.3343, 0.5288], ["N", 0.0, 0.5, 0.5146], ["N", 0.1667, 0.8333, 0.5146], ["N", 0.0, 0.0, 0.5146], ["N", 0.1667, 0.3333, 0.5146], ["N", 0.3333, 0.6667, 0.5146], ["N", 0.3333, 0.1667, 0.5146], ["N", 0.5, 0.5, 0.5146], ["N", 0.6667, 0.8333, 0.5146], ["N", 0.5, 0.0, 0.5146], ["N", 0.6667, 0.3333, 0.5146], ["N", 0.8333, 0.6667, 0.5146], ["N", 0.8333, 0.1667, 0.5146], ["Ga", 0.0, 0.5, 0.474], ["Ga", 0.1667, 0.8333, 0.474], ["Ga", 0.0, 0.0, 0.474], ["Ga", 0.1667, 0.3333, 0.474], ["Ga", 0.3333, 0.6667, 0.474], ["Ga", 0.3333, 0.1667, 0.474], ["Ga", 0.5, 0.5, 0.474], ["Ga", 0.6667, 0.8333, 0.474], ["Ga", 0.5, 0.0, 0.474], ["Ga", 0.6667, 0.3333, 0.474], ["Ga", 0.8333, 0.6667, 0.474], ["Ga", 0.8333, 0.1667, 0.474], ["N", 0.1667, 0.6667, 0.4608], ["N", 0.3333, 1.0, 0.4608], ["N", 0.1667, 0.1667, 0.4608], ["N", 0.3333, 0.5, 0.4608], ["N", 0.5, 0.8333, 0.4608], ["N", 0.5, 0.3333, 0.4608], ["N", 0.6667, 0.6667, 0.4608], ["N", 0.8333, 1.0, 0.4608], ["N", 0.6667, 0.1667, 0.4608], ["N", 0.8333, 0.5, 0.4608], ["N", 0.0, 0.8333, 0.4608], ["N", 1.0, 0.3333, 0.4608], ["Ga", 0.1667, 0.6667, 0.4202], ["Ga", 0.3333, 1.0, 0.4202], ["Ga", 0.1667, 0.1667, 0.4202], ["Ga", 0.3333, 0.5, 0.4202], ["Ga", 0.5, 0.8333, 0.4202], ["Ga", 0.5, 0.3333, 0.4202], ["Ga", 0.6667, 0.6667, 0.4202], ["Ga", 0.8333, 1.0, 0.4202], ["Ga", 0.6667, 0.1667, 0.4202], ["Ga", 0.8333, 0.5, 0.4202], ["Ga", 0.0, 0.8333, 0.4202], ["Ga", 1.0, 0.3333, 0.4202], ["N", 0.0, 0.5, 0.4069], ["N", 0.1667, 0.8333, 0.4069], ["N", 0.0, 0.0, 0.4069], ["N", 0.1667, 0.3333, 0.4069], ["N", 0.3333, 0.6667, 0.4069], ["N", 0.3333, 0.1667, 0.4069], ["N", 0.5, 0.5, 0.4069], ["N", 0.6667, 0.8333, 0.4069], ["N", 0.5, 0.0, 0.4069], ["N", 0.6667, 0.3333, 0.4069], ["N", 0.8333, 0.6667, 0.4069], ["N", 0.8333, 0.1667, 0.4069], ["Ga", 0.0, 0.5, 0.3663], ["Ga", 0.1667, 0.8333, 0.3663], ["Ga", 0.0, 0.0, 0.3663], ["Ga", 0.1667, 0.3333, 0.3663], ["Ga", 0.3333, 0.6667, 0.3663], ["Ga", 0.3333, 0.1667, 0.3663], ["Ga", 0.5, 0.5, 0.3663], ["Ga", 0.6667, 0.8333, 0.3663], ["Ga", 0.5, 0.0, 0.3663], ["Ga", 0.6667, 0.3333, 0.3663], ["Ga", 0.8333, 0.6667, 0.3663], ["Ga", 0.8333, 0.1667, 0.3663], ["N", 0.1667, 0.6667, 0.3531], ["N", 0.3333, 1.0, 0.3531], ["N", 0.1667, 0.1667, 0.3531], ["N", 0.3333, 0.5, 0.3531], ["N", 0.5, 0.8333, 0.3531], ["N", 0.5, 0.3333, 0.3531], ["N", 0.6667, 0.6667, 0.3531], ["N", 0.8333, 1.0, 0.3531], ["N", 0.6667, 0.1667, 0.3531], ["N", 0.8333, 0.5, 0.3531], ["N", 0.0, 0.8333, 0.3531], ["N", 1.0, 0.3333, 0.3531], ["H", 0.3333, 1.0, 0.3319], ["H", 0.1667, 0.1667, 0.3319], ["H", 0.3333, 0.5, 0.3319], ["H", 0.5, 0.8333, 0.3319], ["H", 0.6667, 0.6667, 0.3319], ["H", 0.6667, 0.1667, 0.3319], ["H", 0.8333, 0.5, 0.3319], ["H", 0.0, 0.8333, 0.3319], ["H", 1.0, 0.3333, 0.3319], ["Ga", 0.004, 0.5039, 0.9995], ["Ga", 0.1721, 0.8365, 0.9967], ["Ga", 0.9935, 0.9934, 0.9986], ["Ga", 0.165, 0.3313, 0.0121], ["Ga", 0.3288, 0.6631, 0.9961], ["Ga", 0.3364, 0.172, 0.9996], ["Ga", 0.5007, 0.5025, 0.9969], ["Ga", 0.6632, 0.8363, 0.9969], ["Ga", 0.4998, 0.9991, 0.0063], ["Ga", 0.6631, 0.3316, 0.9973], ["Ga", 0.8329, 0.6676, 0.0057], ["Ga", 0.8392, 0.1688, 0.999], ["N", 0.1695, 0.6709, 0.0127], ["N", 0.3346, 0.004, 0.0133], ["N", 0.1629, 0.1608, 0.0138], ["N", 0.3333, 0.5016, 0.0138], ["N", 0.4943, 0.8284, 0.0127], ["N", 0.5028, 0.3369, 0.0133], ["N", 0.6673, 0.6721, 0.0127], ["N", 0.8306, 0.9988, 0.0131], ["N", 0.6695, 0.1678, 0.0125], ["N", 0.8314, 0.4979, 0.0124], ["N", 0.004, 0.8325, 0.013], ["N", 0.9986, 0.3358, 0.0152], ["Ga", 0.1679, 0.6679, 0.0527], ["Ga", 0.3318, 1.0, 0.054], ["Ga", 0.1662, 0.1623, 0.0547], ["Ga", 0.3374, 0.5045, 0.0543], ["Ga", 0.4992, 0.8307, 0.0536], ["Ga", 0.501, 0.3344, 0.053], ["Ga", 0.6654, 0.6677, 0.0535], ["Ga", 0.8325, 0.9994, 0.053], ["Ga", 0.6684, 0.1685, 0.0537], ["Ga", 0.8328, 0.4984, 0.0536], ["Ga", 0.0021, 0.8342, 0.0537], ["Ga", 0.9966, 0.3337, 0.0553], ["N", 0.0, 0.5, 0.0671], ["N", 0.1667, 0.8333, 0.0671], ["N", 0.0, 0.0, 0.0671], ["N", 0.1667, 0.3333, 0.0671], ["N", 0.3333, 0.6667, 0.0671], ["N", 0.3333, 0.1667, 0.0671], ["N", 0.5, 0.5, 0.0671], ["N", 0.6667, 0.8333, 0.0671], ["N", 0.5, 0.0, 0.0671], ["N", 0.6667, 0.3333, 0.0671], ["N", 0.8333, 0.6667, 0.0671], ["N", 0.8333, 0.1667, 0.0671], ["Ga", 0.0, 0.5, 0.1077], ["Ga", 0.1667, 0.8333, 0.1077], ["Ga", 0.0, 0.0, 0.1077], ["Ga", 0.1667, 0.3333, 0.1077], ["Ga", 0.3333, 0.6667, 0.1077], ["Ga", 0.3333, 0.1667, 0.1077], ["Ga", 0.5, 0.5, 0.1077], ["Ga", 0.6667, 0.8333, 0.1077], ["Ga", 0.5, 0.0, 0.1077], ["Ga", 0.6667, 0.3333, 0.1077], ["Ga", 0.8333, 0.6667, 0.1077], ["Ga", 0.8333, 0.1667, 0.1077], ["N", 0.1667, 0.6667, 0.121], ["N", 0.3333, 1.0, 0.121], ["N", 0.1667, 0.1667, 0.121], ["N", 0.3333, 0.5, 0.121], ["N", 0.5, 0.8333, 0.121], ["N", 0.5, 0.3333, 0.121], ["N", 0.6667, 0.6667, 0.121], ["N", 0.8333, 1.0, 0.121], ["N", 0.6667, 0.1667, 0.121], ["N", 0.8333, 0.5, 0.121], ["N", 0.0, 0.8333, 0.121], ["N", 1.0, 0.3333, 0.121], ["Ga", 0.1667, 0.6667, 0.1615], ["Ga", 0.3333, 1.0, 0.1615], ["Ga", 0.1667, 0.1667, 0.1615], ["Ga", 0.3333, 0.5, 0.1615], ["Ga", 0.5, 0.8333, 0.1615], ["Ga", 0.5, 0.3333, 0.1615], ["Ga", 0.6667, 0.6667, 0.1615], ["Ga", 0.8333, 1.0, 0.1615], ["Ga", 0.6667, 0.1667, 0.1615], ["Ga", 0.8333, 0.5, 0.1615], ["Ga", 0.0, 0.8333, 0.1615], ["Ga", 1.0, 0.3333, 0.1615], ["N", 0.0, 0.5, 0.1748], ["N", 0.1667, 0.8333, 0.1748], ["N", 0.0, 0.0, 0.1748], ["N", 0.1667, 0.3333, 0.1748], ["N", 0.3333, 0.6667, 0.1748], ["N", 0.3333, 0.1667, 0.1748], ["N", 0.5, 0.5, 0.1748], ["N", 0.6667, 0.8333, 0.1748], ["N", 0.5, 0.0, 0.1748], ["N", 0.6667, 0.3333, 0.1748], ["N", 0.8333, 0.6667, 0.1748], ["N", 0.8333, 0.1667, 0.1748], ["Ga", 0.0, 0.5, 0.2154], ["Ga", 0.1667, 0.8333, 0.2154], ["Ga", 0.0, 0.0, 0.2154], ["Ga", 0.1667, 0.3333, 0.2154], ["Ga", 0.3333, 0.6667, 0.2154], ["Ga", 0.3333, 0.1667, 0.2154], ["Ga", 0.5, 0.5, 0.2154], ["Ga", 0.6667, 0.8333, 0.2154], ["Ga", 0.5, 0.0, 0.2154], ["Ga", 0.6667, 0.3333, 0.2154], ["Ga", 0.8333, 0.6667, 0.2154], ["Ga", 0.8333, 0.1667, 0.2154], ["N", 0.1667, 0.6667, 0.2287], ["N", 0.3333, 1.0, 0.2287], ["N", 0.1667, 0.1667, 0.2287], ["N", 0.3333, 0.5, 0.2287], ["N", 0.5, 0.8333, 0.2287], ["N", 0.5, 0.3333, 0.2287], ["N", 0.6667, 0.6667, 0.2287], ["N", 0.8333, 1.0, 0.2287], ["N", 0.6667, 0.1667, 0.2287], ["N", 0.8333, 0.5, 0.2287], ["N", 0.0, 0.8333, 0.2287], ["N", 1.0, 0.3333, 0.2287], ["H", 0.3333, 1.0, 0.2498], ["H", 0.1667, 0.1667, 0.2498], ["H", 0.3333, 0.5, 0.2498], ["H", 0.5, 0.8333, 0.2498], ["H", 0.6667, 0.6667, 0.2498], ["H", 0.6667, 0.1667, 0.2498], ["H", 0.8333, 0.5, 0.2498], ["H", 0.0, 0.8333, 0.2498], ["H", 1.0, 0.3333, 0.2498], ["O", 0.3321, 0.1891, 0.9627], ["Tm", 0.3261, 0.4808, 0.8257], ["Tm", 0.3215, 0.4804, 0.7061], ["O", 0.6433, 0.8617, 0.9603], ["Tm", 0.9327, 0.2395, 0.8071], ["O", 0.4992, 0.9968, 0.6192], ["La", 0.1577, 0.6834, 0.9269], ["N", 0.5501, 0.8212, 0.6757], ["O", 0.8562, 0.1613, 0.6829], ["O", 0.9209, 0.5719, 0.9138], ["O", 0.2291, 0.6087, 0.8226], ["O", 0.7161, 0.7173, 0.7282], ["O", 0.3855, 0.7754, 0.8995], ["La", 0.3543, 0.0275, 0.6509], ["Tm", 0.3693, 0.7707, 0.8527], ["O", 0.1187, 0.7147, 0.7809], ["O", 0.351, 0.1824, 0.6189], ["O", 0.9461, 0.9916, 0.7205], ["La", 0.7384, 0.9751, 0.8624], ["O", 0.5897, 0.1434, 0.6684], ["O", 0.3, 0.4558, 0.8689], ["Tm", 0.3296, 0.3322, 0.643], ["N", 0.8898, 0.1114, 0.7688], ["La", 0.8509, 0.3496, 0.9297], ["O", 0.7275, 0.1012, 0.909], ["N", 0.8548, 0.5115, 0.6863], ["O", 0.0426, 0.9547, 0.7945], ["O", 0.8818, 0.1944, 0.9626], ["Tm", 0.5844, 0.675, 0.6426], ["Tm", 0.4968, 0.1196, 0.7424], ["O", 0.9205, 0.4189, 0.8001], ["O", 0.3627, 0.009, 0.7081], ["Tm", 0.41, 0.8399, 0.7053], ["O", 0.3906, 0.5482, 0.7832], ["O", 0.7485, 0.8345, 0.9065], ["O", 0.726, 0.5527, 0.7806], ["O", 0.3786, 0.6606, 0.6198], ["Tm", 0.0325, 0.6201, 0.8203], ["O", 0.5478, 0.7545, 0.8452], ["La", 0.1705, 0.0481, 0.9289], ["O", 0.6378, 0.3262, 0.727], ["N", 0.1654, 0.8161, 0.6257], ["La", 0.9358, 0.6824, 0.6502], ["O", 0.3019, 0.0971, 0.7587], ["O", 0.3118, 0.6351, 0.9587], ["O", 0.7194, 0.0832, 0.8201], ["O", 0.2018, 0.1502, 0.8691], ["O", 0.6558, 0.3145, 0.9595], ["O", 0.2487, 0.1602, 0.672], ["Tm", 0.7879, 0.4044, 0.765], ["O", 0.7572, 0.7199, 0.6731], ["Tm", 0.6599, 0.0188, 0.6461], ["Tm", 0.8956, 0.919, 0.7634], ["Tm", 0.0686, 0.0699, 0.8326], ["O", 0.9756, 0.9669, 0.9619], ["Tm", 0.1121, 0.2844, 0.8842], ["O", 0.6954, 0.8136, 0.7832], ["Tm", 0.6561, 0.5287, 0.7013], ["O", 0.0897, 0.427, 0.9135], ["O", 0.0299, 0.144, 0.9183], ["O", 0.4796, 0.9979, 0.8618], ["O", 0.0147, 0.496, 0.9627], ["O", 0.7825, 0.6519, 0.6185], ["La", 0.1879, 0.3781, 0.9487], ["O", 0.0214, 0.4994, 0.6236], ["O", 0.159, 0.2809, 0.8098], ["O", 0.6352, 0.2038, 0.7791], ["Tm", 0.0693, 0.5616, 0.7058], ["La", 0.1853, 0.0584, 0.7114], ["Tm", 0.2214, 0.6564, 0.6441], ["La", 0.524, 0.6719, 0.924], ["Tm", 0.2824, 0.0066, 0.8646], ["O", 0.9642, 0.1783, 0.8505], ["O", 0.2926, 0.6448, 0.7309], ["Tm", 0.4272, 0.3605, 0.8751], ["O", 0.2007, 0.7542, 0.6826], ["N", 0.4954, 0.515, 0.9597], ["La", 0.8554, 0.6983, 0.8887], ["O", 0.5034, 0.4539, 0.8352], ["O", 0.688, 0.8658, 0.6196], ["Tm", 0.9578, 0.201, 0.726], ["O", 0.8282, 0.177, 0.6204], ["O", 0.8631, 0.6135, 0.8456], ["N", 0.153, 0.4686, 0.6776], ["O", 0.5979, 0.5082, 0.9015], ["Tm", 0.59, 0.6108, 0.762], ["O", 0.4916, 0.4844, 0.6182], ["O", 0.5804, 0.9784, 0.7349], ["Tm", 0.7449, 0.8677, 0.6978], ["Tm", 0.2281, 0.9341, 0.7938], ["Tm", 0.2989, 0.6898, 0.7775], ["La", 0.2868, 0.2939, 0.7689], ["Tm", 0.5355, 0.1064, 0.8179], ["O", 0.1506, 0.3081, 0.6207], ["Tm", 0.9985, 0.315, 0.6469], ["O", 0.4331, 0.1747, 0.9014], ["O", 0.1603, 0.8764, 0.9001], ["O", 0.8787, 0.8865, 0.849], ["Tm", 0.6541, 0.9843, 0.7773], ["Tm", 0.7498, 0.2881, 0.6948], ["O", 0.2017, 0.862, 0.9599], ["La", 0.7071, 0.6651, 0.8242], ["O", 0.3355, 0.1054, 0.8237], ["O", 0.1773, 0.2811, 0.7278], ["N", 0.4264, 0.9122, 0.7926], ["O", 0.306, 0.3342, 0.9164], ["La", 0.4973, 0.0113, 0.9124], ["O", 0.187, 0.8253, 0.8389], ["O", 0.4716, 0.4869, 0.6757], ["Tm", 0.8313, 0.0085, 0.9363], ["O", 0.9184, 0.3737, 0.7317], ["O", 0.4654, 0.4504, 0.7339], ["Tm", 0.5026, 0.3528, 0.9367]]}, "definitions": "The barrier for holes is the channel's valence edge less the insulator's, and that for electrons is the insulator's conduction edge less the channel's. By our own rule, the glass's valence edge passes over one filled level for every 20 anions, which in oxides usually puts it 0.2 to 0.7 eV under the highest, and with nitrogen can put it further. Its conduction edge passes over up to as many empty levels that are spread over fewer than ten atoms.", "run_times": ["r²SCAN and HSE06 on the channel's crystal in our DFT code (4 atoms): 11 s on 16 vCPUs (Intel Xeon).", "melt, quench and vibrations of the glass with PET-MAD, 6 runs (97 atoms): 993 to 2,987 s each on 4 vCPUs (AMD EPYC, Intel Xeon).", "r²SCAN relaxation of the glass in our DFT code, 6 runs (97 atoms): 182 to 923 s each on 16 vCPUs (AMD EPYC, Intel Xeon).", "levels of the glass in our DFT code, once with HSE06 and twice with dielectric-dependent PBE0, 6 runs (97 atoms): 268 to 730 s each on 16 vCPUs (AMD EPYC, Intel Xeon).", "melt and quench of the insulator on the channel with PET-MAD, 10 runs (281 atoms): 1,071 to 1,629 s each on 16 vCPUs (AMD EPYC).", "r²SCAN relaxation of the stack in our DFT code, 10 runs (371 atoms): 504 to 968 s each on 16 vCPUs (AMD EPYC, Intel Xeon)."]}